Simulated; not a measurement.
{"material": "GaN with Li on 2.08% of the cation sites and Hf on 4.17% of the cation sites, stress-free", "wanted": "its permittivity, stiffness and piezoelectric constants", "series": ["GaN with 1 Li on cation sites and 2 X on cation sites, in a cell of 48 formula units, stress-free: the element X changes", "GaN with n Li on cation sites and 2n Hf on cation sites, in a cell of 48 formula units, stress-free: the number n changes"], "method": "Plane-wave PAW DFT in our DFT code, at 0 K, in a neutral periodic cell of 48 formula units, Ga45Hf2LiN48, with a smooth cutoff centred at 570 eV (510 in HSE06). Structures were searched with the learned potential PET-MAD, and relaxed on the forces of r²SCAN+rVV10. The cations are in one fixed quasi-random arrangement. The cell's a and c are relaxed, and it keeps its hexagonal shape. Values in r²SCAN, PBEsol, LDA and HSE06 are each relaxed again in that functional, on its own lattice. Gaps are between the last filled and the first empty level on four k-points that include Γ, after a search for lower electronic states. Optical permittivities and Born charges are by perturbation theory, on k-points that our DFT code refines. The ions' harmonic response, the stiffness and the Berry phases are by finite differences on a shifted 2×2×2 k-mesh, and in HSE06 on those four points.", "definitions": "Permittivities are relative and at fixed strain, stiffnesses are at fixed field, and piezoelectric constants are the proper ones. All are those of one domain, with no part from moving walls, hopping defects or a change of phase. Axis 3 is c, from a cation to the anion that it bonds along c, and the tensors are averaged about it. d33f = e33/C33 and e31f = e31 − e33·C13/C33 are a clamped film's, kt² = e33²/(e33² + ε₀·ε33·C33), and the sound speed is the longitudinal one at open circuit. The effective polar frequency is that at which one vibration with all the Born charges' strength would give the ions' part of the permittivity. The shifts are means along axis 3, for a field or a strain along it, and linearity is tested only there. Coordinations are Hoppe's effective ones.", "known_errors": ["Mean errors of r²SCAN+rVV10 against measurements at room temperature, with marks that were set beforehand: undoped wurtzites' stiffness, 5% on 15 values (mark 10%); undoped wurtzites' piezoelectric constants, 17% on 6 values (mark 20%); undoped wurtzites' static permittivity, 8% on 5 values (mark 15%); d33 in wurtzite alloys other than AlScN, 57% on 4 values (mark 30%), which misses; their gain in d33, 37% on 6 changes with doping (mark 50%); wurtzites' optical permittivity, 12% on 11 values (mark 10%) and 37% on 5 changes with doping (mark 50%), which misses.", "For GaN alone, the sizes were off by these amounts: static permittivity +0 to +1% (2 values); stiffness −2 to +5% (5 values); optical permittivity +1% (1 value).", "Most alloys' measured values are films' or resonators', and laboratories differ by up to about half, so that error may not all be the method's. Strained films, GaN's piezoelectric constants and hosts other than AlN, GaN and ZnO weren't checked against measurements.", "Against denser k-meshes, in three alloys, the semilocal permittivities, stiffnesses and e33 moved by 0.2% at most, and the shears' e by under 2%.", "In 8 polar cells VASP, along our DFT code's patterns of shifts, differed on average by 12.6% in the ions' part of ε33, 1.2% in e33 and 0.3% in C33.", "In 12 nitride alloys, the standard deviation between two or three quasi-random arrangements was 0 to 8% in e33, 1 to 12% in d33f and 0 to 5% in ε33."], "phases": {"wurtzite": {"static_permittivity_33": {"r²SCAN+rVV10": 11.03, "r²SCAN": 11.12, "PBEsol": 11.72, "LDA": 11.24, "HSE06": 10.79}, "static_permittivity_11": {"r²SCAN+rVV10": 9.79, "r²SCAN": 9.86, "PBEsol": 10.38, "LDA": 10.0, "HSE06": 9.51}, "optical_permittivity_33": {"r²SCAN+rVV10": 5.65, "r²SCAN": 5.64, "PBEsol": 6.16, "LDA": 5.97, "HSE06": 5.31}, "optical_permittivity_11": {"r²SCAN+rVV10": 5.47, "r²SCAN": 5.46, "PBEsol": 5.95, "LDA": 5.77, "HSE06": 5.16}, "e33_C_per_m2": {"r²SCAN+rVV10": 0.93, "r²SCAN": 0.85, "PBEsol": 0.88, "LDA": 0.95, "HSE06": 0.9}, "e31_C_per_m2": {"r²SCAN+rVV10": -0.45, "r²SCAN": -0.42, "PBEsol": -0.44, "LDA": -0.48, "HSE06": -0.43}, "e15_C_per_m2": {"r²SCAN+rVV10": -0.3, "r²SCAN": -0.27, "PBEsol": -0.28, "LDA": -0.31, "HSE06": -0.28}, "d33_pm_per_V": {"r²SCAN+rVV10": 3.5, "r²SCAN": 3.2, "PBEsol": 3.6, "LDA": 3.6, "HSE06": 3.4}, "d31_pm_per_V": {"r²SCAN+rVV10": -1.7, "r²SCAN": -1.6, "PBEsol": -1.8, "LDA": -1.8, "HSE06": -1.6}, "d15_pm_per_V": {"r²SCAN+rVV10": -3.3, "r²SCAN": -3.0, "PBEsol": -3.3, "LDA": -3.5, "HSE06": -3.0}, "d33f_pm_per_V": {"r²SCAN+rVV10": 2.54, "r²SCAN": 2.37, "PBEsol": 2.57, "LDA": 2.59, "HSE06": 2.5}, "e31f_C_per_m2": {"r²SCAN+rVV10": -0.72, "r²SCAN": -0.65, "PBEsol": -0.69, "LDA": -0.75, "HSE06": -0.68}, "thickness_coupling_kt2_percent": {"r²SCAN+rVV10": 2.4, "r²SCAN": 2.0, "PBEsol": 2.1, "LDA": 2.4, "HSE06": 2.3}, "C33_GPa": {"r²SCAN+rVV10": 365, "r²SCAN": 361, "PBEsol": 344, "LDA": 368, "HSE06": 362}, "C11_GPa": {"r²SCAN+rVV10": 342, "r²SCAN": 340, "PBEsol": 323, "LDA": 343, "HSE06": 345}, "C12_GPa": {"r²SCAN+rVV10": 134, "r²SCAN": 130, "PBEsol": 126, "LDA": 136, "HSE06": 131}, "C13_GPa": {"r²SCAN+rVV10": 103, "r²SCAN": 99, "PBEsol": 97, "LDA": 106, "HSE06": 101}, "C44_GPa": {"r²SCAN+rVV10": 91, "r²SCAN": 92, "PBEsol": 85, "LDA": 90, "HSE06": 94}, "sound_speed_along_c_km_per_s": {"r²SCAN+rVV10": 7.7, "r²SCAN": 7.67, "PBEsol": 7.49, "LDA": 7.65, "HSE06": 7.69}, "gap_eV": {"r²SCAN+rVV10": 1.91, "r²SCAN": 1.9, "PBEsol": 1.44, "LDA": 1.66, "HSE06": 2.78}, "lattice_constants_A": {"r²SCAN+rVV10": [3.195, 5.182], "r²SCAN": [3.202, 5.194], "PBEsol": [3.2, 5.193], "LDA": [3.171, 5.148], "HSE06": [3.204, 5.187]}, "what_explains_them_in_r²SCAN+rVV10": {"c_over_a": 1.622, "mean_u": 0.3778, "least_and_most_buckling_of_a_column_A": [0.57, 0.66], "volume_per_cation_site_A3": 22.91, "density_g_per_cm3": 6.303, "by_element": {"Ga": {"coordination": 4.0, "bond_A": 1.946, "bader_charge_e": 1.66, "born_charge_11_33_e": [2.65, 2.78], "shift_against_N_pm_per_MV_per_cm": 0.24, "shift_against_N_pm_per_percent_of_strain": 0.84}, "Hf": {"coordination": 4.0, "bond_A": 2.035, "bader_charge_e": 2.34, "born_charge_11_33_e": [3.42, 3.94], "shift_against_N_pm_per_MV_per_cm": 0.3, "shift_against_N_pm_per_percent_of_strain": 2.31}, "Li": {"coordination": 4.0, "bond_A": 2.027, "bader_charge_e": 0.87, "born_charge_11_33_e": [0.94, 1.02], "shift_against_N_pm_per_MV_per_cm": 0.2, "shift_against_N_pm_per_percent_of_strain": 0.87}, "N": {"coordination": 4.0, "bond_A": 1.951, "bader_charge_e": -1.68, "born_charge_11_33_e": [-2.65, -2.79]}}, "effective_polar_frequency_11_33_per_cm": [548, 517], "ions'_part_of_the_permittivity_33": {"linear": 5.38, "between fields of ±1 MV/cm": 5.38}, "with_the_ions_clamped": {"e33_C_per_m2": -0.87, "C33_GPa": 447}, "ions'_part_of_e33_C_per_m2": {"linear": 1.79, "between strains of ±0.5%": 1.79}}}}, "changes": {"from": "GaN, stress-free", "the wurtzite phase's static permittivity along c": {"r²SCAN+rVV10": 0.49, "r²SCAN": 0.49, "PBEsol": 0.53, "LDA": 0.54, "HSE06": 0.51, "methods_agree_on_the_sign": "yes"}, "the wurtzite phase's e33, in C/m²": {"r²SCAN+rVV10": 0.14, "r²SCAN": 0.12, "PBEsol": 0.13, "LDA": 0.14, "HSE06": 0.13, "methods_agree_on_the_sign": "yes"}, "the wurtzite phase's d33 with its plane clamped, in pm/V": {"r²SCAN+rVV10": 0.58, "r²SCAN": 0.55, "PBEsol": 0.61, "LDA": 0.61, "HSE06": 0.58, "methods_agree_on_the_sign": "yes"}, "the wurtzite phase's thickness coupling kt², in %": {"r²SCAN+rVV10": 0.8, "r²SCAN": 0.6, "PBEsol": 0.6, "LDA": 0.7, "HSE06": 0.7, "methods_agree_on_the_sign": "yes"}, "the wurtzite phase's C33, in GPa": {"r²SCAN+rVV10": -39, "r²SCAN": -38, "PBEsol": -38, "LDA": -41, "HSE06": -39, "methods_agree_on_the_sign": "yes"}}, "r²SCAN+rVV10_structure_of_the_wurtzite_phase": {"cell_A": [[9.586, 0.0, 0.0], [0.0, 11.068, 0.0], [0.0, 0.0, 10.365]], "fractional_positions": {"Ga": "0.9985 0.0002 0.0015; 0.1652 0.2507 0.0009; 0.0003 0.1666 0.2501; 0.1652 0.4185 0.2493; 0.9955 0.0000 0.5001; 0.1635 0.2548 0.5008; 0.9997 0.1668 0.7510; 0.1624 0.4180 0.7516; 0.9991 0.5009 0.0012; 0.1656 0.7481 0.0021; 0.9947 0.6675 0.2484; 0.1626 0.9131 0.2444; 0.9978 0.5005 0.4989; 0.1629 0.7452 0.4994; 0.9989 0.6669 0.7508; 0.1625 0.9150 0.7545; 0.3337 0.9984 0.0036; 0.5010 0.2487 0.0042; 0.3318 0.1696 0.2457; 0.5035 0.4195 0.2495; 0.5034 0.2513 0.4956; 0.3303 0.1646 0.7548; 0.3310 0.5019 0.0040; 0.5010 0.7486 0.0042; 0.3367 0.6691 0.2485; 0.5043 0.9112 0.2446; 0.3306 0.5028 0.4948; 0.5057 0.7441 0.4981; 0.3309 0.6717 0.7512; 0.5028 0.9145 0.7539; 0.6678 0.9995 0.0010; 0.8337 0.2508 0.0016; 0.6681 0.1660 0.2490; 0.8312 0.4173 0.2483; 0.6715 0.9989 0.4996; 0.8337 0.2504 0.4996; 0.6702 0.1622 0.7514; 0.8374 0.4164 0.7515; 0.6698 0.5029 0.0075; 0.8332 0.7501 0.0045; 0.8334 0.9130 0.2481; 0.6716 0.5049 0.4929; 0.8308 0.7488 0.4974; 0.6702 0.6709 0.7498; 0.8349 0.9160 0.7511", "Hf": "0.3329 0.9989 0.4950; 0.5004 0.4172 0.7457", "Li": "0.6675 0.6671 0.2487", "N": "0.0002 0.0020 0.1889; 0.1655 0.2517 0.1887; 0.0011 0.1667 0.4398; 0.1650 0.4183 0.4382; 0.0007 0.0011 0.6888; 0.1674 0.2507 0.6897; 0.0000 0.1669 0.9386; 0.1667 0.4168 0.9391; 0.9995 0.4996 0.1885; 0.1659 0.7473 0.1891; 0.9984 0.6652 0.4384; 0.1581 0.9119 0.4355; 0.9999 0.5003 0.6878; 0.1648 0.7515 0.6882; 0.0000 0.6661 0.9376; 0.1663 0.9163 0.9415; 0.3322 0.0009 0.1944; 0.4997 0.2493 0.1911; 0.3321 0.1749 0.4364; 0.5005 0.4182 0.4433; 0.3320 0.9982 0.6930; 0.4998 0.2405 0.6862; 0.3332 0.1663 0.9417; 0.4989 0.4166 0.9418; 0.3331 0.4997 0.1911; 0.4935 0.7522 0.1856; 0.3328 0.6686 0.4387; 0.5078 0.9131 0.4365; 0.3251 0.5050 0.6854; 0.4991 0.7503 0.6894; 0.3327 0.6662 0.9380; 0.5003 0.9173 0.9401; 0.6676 0.0007 0.1885; 0.8349 0.2482 0.1892; 0.6675 0.1657 0.4385; 0.8345 0.4146 0.4381; 0.6675 0.9981 0.6883; 0.8331 0.2497 0.6888; 0.6667 0.1671 0.9390; 0.8338 0.4164 0.9384; 0.6673 0.4923 0.1884; 0.8400 0.7540 0.1861; 0.6686 0.6670 0.4447; 0.8342 0.9168 0.4380; 0.6753 0.5030 0.6869; 0.8361 0.7520 0.6884; 0.6671 0.6667 0.9372; 0.8334 0.9176 0.9378"}}, "run_times": ["one phase's search with PET-MAD, and its r²SCAN+rVV10 relaxations in our DFT code, 2 runs (96 atoms): 102 to 169 s each on 8 vCPUs (AMD EPYC, Intel Xeon).", "r²SCAN+rVV10 relaxations and responses to fields and strains, for 1 phase, in our DFT code (96 atoms): 12,630 s on 16 vCPUs (Intel Xeon).", "the phases relaxed again in r²SCAN, in our DFT code, with steps from PET-MAD (96 atoms): 62 s on 8 vCPUs (Intel Xeon).", "r²SCAN relaxations and responses to fields and strains, for 1 phase, in our DFT code (96 atoms): 6,729 s on 16 vCPUs (Intel Xeon).", "the phases relaxed again in PBEsol, in our DFT code, with steps from PET-MAD (96 atoms): 47 s on 8 vCPUs (AMD EPYC).", "PBEsol relaxations and responses to fields and strains, for 1 phase, in our DFT code (96 atoms): 8,594 s on 16 vCPUs (Intel Xeon).", "the phases relaxed again in LDA, in our DFT code, with steps from PET-MAD (96 atoms): 81 s on 8 vCPUs (Intel Xeon).", "LDA relaxations and responses to fields and strains, for 1 phase, in our DFT code (96 atoms): 9,250 s on 16 vCPUs (Intel Xeon).", "HSE06 relaxations and responses to fields and strains, for 1 phase, in our DFT code (96 atoms): 9,922 s on 16 vCPUs (AMD EPYC)."]}